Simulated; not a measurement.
{"formula": "Sr3Al2Sn2", "space_group": "Immm", "property": "pair of antisites", "of": {"defect": "Al and Sn on each other's sites", "charge": 0}, "method": {"name": "r²SCAN supercell, relaxed in a fixed cell", "program": "dft", "known_error": "It wasn't checked against measurement; in our tests larger cells changed it by up to 0.52 eV, and may change it by more where the two atoms aren't neighbours or leave their sites."}, "notes": ["Two nearby atoms of unlike elements, from among Al, Sn and Sr, were exchanged in a supercell of 56 atoms that repeats every 10.0 Å, and all atoms were relaxed in the fixed cell.", "An element's sites are numbered in the order in which the structure lists them.", "The values leave out spin–orbit coupling."], "structure": {"cell": {"a": 4.492, "b": 4.989, "c": 19.94}, "sites": [["Sr", "2a", 0, 0, 0], ["Sr", "4j", 0.5, 0, 0.1824], ["Al", "4i", 0, 0, 0.4367], ["Sn", "4j", 0.5, 0, 0.3592]], "relaxed_in": "r²SCAN", "starting_structure": "a measured one from the Crystallography Open Database"}, "values": {"energy_to_exchange_two_nearby_atoms_eV": 0.68}, "ground_state": {"method": "r²SCAN", "program": "dft", "energy_above_hull_meV_per_atom": 0, "magnetic_order": "none"}, "notes_on_the_results": {"notes": ["The cheapest pair that stays exchanged is Al–Sn (2.73 Å), whose exchange takes 0.68 eV.", "The mean distance to the atoms that were nearest to each site goes from 2.66 to 2.75 Å with Sn on Al's site (2 Al and 1 Sn, which end at 2.64 to 2.89 Å) and from 2.73 to 2.66 Å with Al on Sn's site (1 Sn and 1 Al).", "A learned potential (PET-OMat) gave DFT its first guesses, and found no other low minimum by pushing the atoms around this pair, leaving aside any in which it goes back. Also relaxed: Al–Sr2 (5.50 Å), 2.23 eV higher; Al–Sr2 (5.55 Å), 3.36 eV higher. Part of that comparison is only on the relaxation's coarser k-points. Al–Sr1 (3.59 Å), Al–Sr2 (3.44 Å), Sn–Sr2 (3.46 Å), another Al–Sr1 (3.59 Å) and a third Al–Sr1 (3.59 Å) don't count, since on relaxing one of the two atoms goes back to its own site. Further pairs were relaxed only with that potential, which puts Sn–Sr2 (3.52 Å), Al–Sr2 (5.66 Å) and Sn–Sr1 (3.76 Å) higher, though it can misrank them."]}, "run_times": {"this_property": ["The learned potential PET-OMat, relaxations of a supercell with an antisite pair, 2 runs (56 atoms): 47 s (6 defect positions) and 57 s (5 defect positions) on 16 vCPUs.", "r²SCAN relaxation in a fixed cell, 10 runs (56 atoms, 12 k-points): from 36 s (4 steps) to 2.9 min (17 steps) on 16 vCPUs (AMD EPYC), summing to 16 min.", "r²SCAN single point, 3 runs: from 25 s (7 atoms, 864 k-points) to 2.6 min (56 atoms, 108 k-points) on 16 vCPUs (AMD EPYC), summing to 5.2 min.", "r²SCAN single point (7 atoms, 96 k-points): 12 s on 4 vCPUs (AMD EPYC).", "Together these used 6.3 vCPU-hours.", "Its runs, timed or not, include those on the perfect crystal."]}}